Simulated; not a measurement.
{"formula": "PbY2I2", "space_group": "R-3m", "property": "orbital make-up of the electronic states", "method": {"name": "r²SCAN+rVV10, with Löwdin's projections of the states", "program": "our DFT code", "known_error": "In our tests on 61 crystals, our DFT code and VASP agreed within 0.05 eV on a centre and 1 point on a share nine times in ten, but another choice of orbitals often changes a share by 10 to 60% of itself, and typically moves a centre by 0.1 eV, or by 0.3 for an early metal's d and 0.7 for a metal's p."}, "notes": ["Our DFT code projects the states on free atoms' orbitals, made orthogonal by Löwdin's method, and our own script averages over energy, so counts and shares are approximate.", "A shell's centre is the mean energy of the middle 80% of its filled states, over all its element's atoms, and its marks are the means around their 10% and 90% points. Its count includes its share of the bonds, so a formally empty shell has one too.", "Energies are from the valence-band top, and states are counted down to −17 eV. A shell may have gaps between its marks, so its centre is a mean and needn't be a level. Weight in a distant band can pull a mark far out, and the centre too.", "The shares of the highest filled and the lowest empty state are means over any states that are degenerate with them. Those within 0.3 eV can differ, since a flatter band nearby can outweigh that state.", "The rest of the states lies in shells that aren't named, such as most elements' outer s, or in no orbital, as between the atoms. Most metals' empty p shells aren't projected on, so their neighbours' counts and shares take in part of that weight.", "The d shell of Y is wide enough to take in part of the neighbours' states, so its weight in the filled states can be too high.", "These states are calculated without spin–orbit coupling, which would split I 5p and Pb 6p, and could mix or swap the make-up of the band edges.", "The remaining notes are on the crystal's structure and ground state.", "Without spin–orbit coupling, the gap in r²SCAN+rVV10 of a compound of Pb, Bi or Po can be far wider than the real one, as it is in PbTe and Bi₂Te₃.", "With spin–orbit coupling a gap in r²SCAN+rVV10 is usually too narrow, so it needn't be nearer the real one than the gap without."], "values": {"filled_shells": {"Pb 6s": {"electrons_per_atom": 1.5, "centre_eV": -8.52, "lower_mark_eV": -8.9, "upper_mark_eV": -7.6}, "Pb 6p": {"electrons_per_atom": 3.3, "centre_eV": -1.42, "lower_mark_eV": -3.1, "upper_mark_eV": -0.6}, "Y 4d": {"electrons_per_atom": 1.9, "centre_eV": null, "lower_mark_eV": null, "upper_mark_eV": -0.6}, "I 5p": {"electrons_per_atom": 5.3, "centre_eV": -4.07, "lower_mark_eV": -4.9, "upper_mark_eV": -3.1}}, "shares_within_0.3_eV_of_the_valence_band_top_percent": {"Y 4d": 49, "Pb 6p": 40, "I 5p": 9, "the rest": 1}, "shares_within_0.3_eV_of_the_conduction_band_bottom_percent": {"Y 4d": 88, "I 5p": 5, "Pb 6p": 3, "the rest": 4}, "shares_of_the_highest_filled_state_percent": {"Y 4d": 45, "Pb 6p": 40, "I 5p": 14, "the rest": 1}, "shares_of_the_lowest_empty_state_percent": {"Y 4d": 91, "I 5p": 4, "the rest": 5}}, "structure": {"cell": {"a": 4.389, "c": 31.817}, "sites": [["Pb", "3a", 0, 0, 0], ["Y", "6c", 0, 0, 0.3866], ["I", "6c", 0, 0, 0.2198]], "relaxed_in": "r²SCAN+rVV10", "starting_structure": "a calculated one, made by putting other elements into a structure from the Materials Project or the Crystallography Open Database and relaxing it with the learned potential PET-OMat"}, "ground_state": {"method": "r²SCAN+rVV10", "program": "our DFT code", "energy_above_hull_meV_per_atom": 0, "magnetic_order": "none"}, "notes_on_the_results": {"notes": ["Part of Y 4d lies far down, among the s bands, which pull its lower mark down to −8.8 eV, and can pull its centre too, which comes out at −2.65 eV, so neither is given as a value.", "The remaining notes are on the crystal's structure and ground state.", "Spin–orbit coupling takes the ground state's density of states at the Fermi level from 0.00 to 0.09 per eV per atom."]}, "run_times": {"this_property": ["Our DFT code, r²SCAN+rVV10 single point with density of states (5 atoms, 8×8×8 k-mesh, 15×15×15 k-mesh for the density of states): 25 s on 16 vCPUs (Intel Xeon)."]}}